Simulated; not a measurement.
{"material": "In₀.₃₁₂₅Al₀.₆₈₇₅As/CdS₀.₅Se₀.₅ on InP(110)", "family": "junctions between semiconductors of different families", "design": {"substrate": "InP", "face": "110", "first": "In0.3125Al0.6875As", "second": "CdS0.5Se0.5"}, "junction": "In₀.₃₁₂₅Al₀.₆₈₇₅As/CdS₀.₅Se₀.₅ on InP(110)", "substrate": "InP", "face": "110", "method": "VASP. Each layer is strained to the substrate's lattice and relaxed in r²SCAN+rVV10. Its band edges are HSE06's, plus the shift that spin–orbit coupling gives the valence edge in r²SCAN. A superlattice of the two, relaxed in r²SCAN, lines them up. An alloy's conduction edge is the centre of its lowest unfolded valley. Its valence edge comes from the centre of its cell's three top levels, split again by the standard three-band formula, with its parents' calculated splitting under this strain and the cell's own strength of spin–orbit coupling.", "check_against_measurements": {"summary": "Against 14 measured junctions between families, the barrier for holes missed by 0.38 eV on average and by up to 0.75. Ten have germanium or its tin alloy as one side, six of them from one laboratory, and all ten steps came out too large in size. Only two join a III–V to a II–VI, and both came out about 0.2 eV too small. The other two, with silicon and copper chloride, came out 0.6 eV too small, and silicon-rich layers were left out of these rules after that was seen. Ten were measured on (001), where the offset depends on the interface's make-up, and all were calculated on (110). Barriers for electrons missed by 0.34 on average, their changes were no better than predicting none, and the gaps weren't scored.", "properties": {"barrier for holes": {"bar": "missed, with values 0.38 eV off on average against a bar of 0.34, though its error in a change is 0.17 where predicting no change has 0.49", "least_change_taken_as_resolved": "0.65 eV"}}, "failed": {"barrier for electrons": "an error in a change of 0.34 eV, against a bar of 0.17 and 0.33 for predicting no change"}}, "limits": "The atoms are at rest and the interfaces abrupt. Each layer is taken as coherent and uniform, whether or not it could be grown so. This method's gaps are mostly too small, by up to about 0.3 eV in cubic III–V compounds, 0.5 in cubic II–VI ones and 0.9 in ZnO, so it can close a narrow gap that is really open. Real interfaces between families mix and dope each other, which is left out. Against the centre of the top levels in cells of 256 atoms, in r²SCAN without spin–orbit coupling, an alloy's valence edge was mostly within 0.04 eV, but up to 0.12 too low in alloys of very unlike anions, whose highest, partly localised level lay up to 0.18 above it. The small cell also mixes the valleys, so the conduction edge can lie 0.3 eV above the cell's lowest level, and is then uncertain by about 0.1.", "definition": "A barrier is the step in energy that a carrier meets in passing from the first layer into the second, as the mean of the superlattice's two interfaces. For electrons it is the second layer's conduction edge less the first's, and for holes the first layer's valence edge less the second's.", "barriers_eV": {"HSE06": {"electrons": -0.777, "holes": 0.817}, "HSE06 with spin–orbit coupling": {"electrons": -0.777, "holes": 0.814}}, "alignment_as_calculated": "of type II, with electrons in the second layer and holes in the first, whose edges lie 0.86 eV apart", "first_layer": {"material": "In0.3125Al0.6875As", "cell": "one special quasirandom structure of 32 atoms", "unstrained_a_by_Vegards_law_A": 5.797, "mean_strain_in_plane_percent": 1.52, "strain_along_growth_axis_percent": -1.04, "mean_tensile_stress_in_plane_GPa": 2.3, "mean_bond_lengths_A": {"Al–As": 2.485, "In–As": 2.626}, "band_gap_eV": {"HSE06": 1.691, "HSE06 with spin–orbit coupling": 1.633}, "HSE06_valleys_above_conduction_edge_eV": {"Γ": [0.0], "X": [0.28, 0.28, 0.25], "Δ": [0.38, 0.38, 0.35], "L": [0.4, 0.38, 0.58, 0.58]}, "splitting_of_top_two_valence_bands_from_its_parents_under_this_strain_eV": 0.132, "small_cells_own_highest_level_above_the_valence_edge_eV": 0.027, "structure_before_relaxing": {"cell_A": [[8.323, 0.0, 0.0], [0.0, 11.77, 0.0], [0.0, 0.0, 8.124]], "symbols": ["In", "As", "Al", "As", "In", "As", "In", "As", "Al", "As", "In", "As", "Al", "As", "Al", "As", "In", "As", "Al", "As", "Al", "As", "Al", "As", "Al", "As", "Al", "As", "Al", "As", "Al", "As"], "positions_A": [[0.0, 0.0, 1.016], [0.0, 1.471, 3.047], [2.081, 2.942, 3.047], [2.081, 4.414, 1.016], [0.0, 0.0, 5.078], [0.0, 1.471, 7.109], [2.081, 2.942, 7.109], [2.081, 4.414, 5.078], [0.0, 5.885, 1.016], [0.0, 7.356, 3.047], [2.081, 8.828, 3.047], [2.081, 10.299, 1.016], [0.0, 5.885, 5.078], [0.0, 7.356, 7.109], [2.081, 8.828, 7.109], [2.081, 10.299, 5.078], [4.161, 0.0, 1.016], [4.161, 1.471, 3.047], [6.242, 2.942, 3.047], [6.242, 4.414, 1.016], [4.161, 0.0, 5.078], [4.161, 1.471, 7.109], [6.242, 2.942, 7.109], [6.242, 4.414, 5.078], [4.161, 5.885, 1.016], [4.161, 7.356, 3.047], [6.242, 8.828, 3.047], [6.242, 10.299, 1.016], [4.161, 5.885, 5.078], [4.161, 7.356, 7.109], [6.242, 8.828, 7.109], [6.242, 10.299, 5.078]]}, "structure_after_relaxing": {"cell_A": [[8.323, 0.0, 0.0], [0.0, 11.77, 0.0], [0.0, 0.0, 8.113]], "symbols": ["In", "As", "Al", "As", "In", "As", "In", "As", "Al", "As", "In", "As", "Al", "As", "Al", "As", "In", "As", "Al", "As", "Al", "As", "Al", "As", "Al", "As", "Al", "As", "Al", "As", "Al", "As"], "positions_A": [[-0.037, -0.014, 1.025], [0.004, 1.664, 3.045], [2.097, 3.018, 3.057], [2.089, 4.537, 1.107], [-0.032, -0.019, 5.061], [-0.108, 1.592, 7.1], [2.103, 3.002, 7.086], [2.083, 4.558, 4.977], [-0.032, 5.878, 1.009], [-0.11, 7.276, 3.053], [2.095, 8.736, 3.063], [2.078, 10.219, 0.919], [-0.03, 5.876, 5.074], [0.001, 7.341, 7.084], [2.096, 8.752, 7.077], [2.182, 10.311, 5.165], [4.195, -0.013, 1.023], [4.162, 1.574, 3.138], [6.228, 3.007, 3.057], [6.227, 4.429, 1.002], [4.195, -0.005, 5.065], [4.276, 1.502, 7.004], [6.225, 3.005, 7.085], [6.24, 4.45, 5.084], [4.188, 5.873, 1.009], [4.272, 7.253, 3.043], [6.226, 8.74, 3.06], [6.241, 10.106, 1.025], [4.19, 5.874, 5.074], [4.16, 7.319, 7.096], [6.226, 8.74, 7.079], [6.141, 10.199, 5.058]]}}, "second_layer": {"material": "CdS0.5Se0.5", "cell": "one special quasirandom structure of 32 atoms", "unstrained_a_by_Vegards_law_A": 5.989, "mean_strain_in_plane_percent": -1.74, "strain_along_growth_axis_percent": 1.87, "mean_tensile_stress_in_plane_GPa": -1.3, "mean_bond_lengths_A": {"Cd–S": 2.534, "Cd–Se": 2.629}, "band_gap_eV": {"HSE06": 1.732, "HSE06 with spin–orbit coupling": 1.67}, "HSE06_valleys_above_conduction_edge_eV": {"Γ": [0.0], "L": [2.02, 2.02, 1.77, 1.77], "X": [2.36, 2.36, 2.2], "Δ": [2.47, 2.47, 2.3]}, "splitting_of_top_two_valence_bands_from_its_parents_under_this_strain_eV": 0.077, "small_cells_own_highest_level_above_the_valence_edge_eV": 0.009, "structure_before_relaxing": {"cell_A": [[8.323, 0.0, 0.0], [0.0, 11.77, 0.0], [0.0, 0.0, 8.559]], "symbols": ["Cd", "S", "Cd", "S", "Cd", "S", "Cd", "S", "Cd", "Se", "Cd", "S", "Cd", "S", "Cd", "Se", "Cd", "Se", "Cd", "S", "Cd", "S", "Cd", "Se", "Cd", "Se", "Cd", "Se", "Cd", "Se", "Cd", "Se"], "positions_A": [[0.0, 0.0, 1.07], [0.0, 1.471, 3.21], [2.081, 2.942, 3.21], [2.081, 4.414, 1.07], [0.0, 0.0, 5.35], [0.0, 1.471, 7.489], [2.081, 2.942, 7.489], [2.081, 4.414, 5.35], [0.0, 5.885, 1.07], [0.0, 7.356, 3.21], [2.081, 8.828, 3.21], [2.081, 10.299, 1.07], [0.0, 5.885, 5.35], [0.0, 7.356, 7.489], [2.081, 8.828, 7.489], [2.081, 10.299, 5.35], [4.161, 0.0, 1.07], [4.161, 1.471, 3.21], [6.242, 2.942, 3.21], [6.242, 4.414, 1.07], [4.161, 0.0, 5.35], [4.161, 1.471, 7.489], [6.242, 2.942, 7.489], [6.242, 4.414, 5.35], [4.161, 5.885, 1.07], [4.161, 7.356, 3.21], [6.242, 8.828, 3.21], [6.242, 10.299, 1.07], [4.161, 5.885, 5.35], [4.161, 7.356, 7.489], [6.242, 8.828, 7.489], [6.242, 10.299, 5.35]]}, "structure_after_relaxing": {"cell_A": [[8.323, 0.0, 0.0], [0.0, 11.77, 0.0], [0.0, 0.0, 8.628]], "symbols": ["Cd", "S", "Cd", "S", "Cd", "S", "Cd", "S", "Cd", "Se", "Cd", "S", "Cd", "S", "Cd", "Se", "Cd", "Se", "Cd", "S", "Cd", "S", "Cd", "Se", "Cd", "Se", "Cd", "Se", "Cd", "Se", "Cd", "Se"], "positions_A": [[0.061, 0.104, 1.078], [0.026, 1.481, 3.214], [2.021, 3.039, 3.235], [2.057, 4.348, 1.058], [0.006, 0.174, 5.391], [0.023, 1.482, 7.57], [2.075, 2.97, 7.551], [2.055, 4.344, 5.414], [0.004, 5.835, 1.014], [0.024, 7.285, 3.216], [2.076, 8.925, 3.167], [2.055, 10.316, 1.055], [0.062, 5.906, 5.459], [0.026, 7.295, 7.572], [2.018, 8.855, 7.616], [2.057, 10.302, 5.412], [4.098, 0.03, 1.012], [4.139, 1.48, 3.215], [6.305, 2.966, 3.168], [6.266, 4.357, 1.055], [4.157, 0.101, 5.461], [4.137, 1.495, 7.573], [6.246, 2.894, 7.614], [6.264, 4.347, 5.412], [4.159, 5.76, 1.076], [4.137, 7.294, 3.212], [6.245, 8.852, 3.236], [6.264, 10.317, 1.056], [4.097, 5.832, 5.393], [4.139, 7.299, 7.571], [6.306, 8.78, 7.55], [6.266, 10.315, 5.416]]}}, "superlattice_before_relaxing": {"cell_A": [[8.323, 0.0, 0.0], [0.0, 11.77, 0.0], [0.0, 0.0, 33.481]], "symbols": ["In", "As", "Al", "As", "In", "As", "In", "As", "Al", "As", "In", "As", "Al", "As", "Al", "As", "In", "As", "Al", "As", "Al", "As", "Al", "As", "Al", "As", "Al", "As", "Al", "As", "Al", "As", "In", "As", "Al", "As", "In", "As", "In", "As", "Al", "As", "In", "As", "Al", "As", "Al", "As", "In", "As", "Al", "As", "Al", "As", "Al", "As", "Al", "As", "Al", "As", "Al", "As", "Al", "As", "Cd", "S", "Cd", "S", "Cd", "S", "Cd", "S", "Cd", "Se", "Cd", "S", "Cd", "S", "Cd", "Se", "Cd", "Se", "Cd", "S", "Cd", "S", "Cd", "Se", "Cd", "Se", "Cd", "Se", "Cd", "Se", "Cd", "Se", "Cd", "S", "Cd", "S", "Cd", "S", "Cd", "S", "Cd", "Se", "Cd", "S", "Cd", "S", "Cd", "Se", "Cd", "Se", "Cd", "S", "Cd", "S", "Cd", "Se", "Cd", "Se", "Cd", "Se", "Cd", "Se", "Cd", "Se"], "positions_A": [[8.286, 11.756, 1.025], [0.004, 1.664, 3.045], [2.097, 3.018, 3.057], [2.089, 4.537, 1.107], [8.291, 11.751, 5.061], [8.215, 1.592, 7.1], [2.103, 3.002, 7.086], [2.083, 4.558, 4.977], [8.291, 5.878, 1.009], [8.213, 7.276, 3.053], [2.095, 8.736, 3.063], [2.078, 10.219, 0.919], [8.293, 5.876, 5.074], [0.001, 7.341, 7.084], [2.096, 8.752, 7.077], [2.182, 10.311, 5.165], [4.195, 11.757, 1.023], [4.162, 1.574, 3.138], [6.228, 3.007, 3.057], [6.227, 4.429, 1.002], [4.195, 11.765, 5.065], [4.276, 1.502, 7.004], [6.225, 3.005, 7.085], [6.24, 4.45, 5.084], [4.188, 5.873, 1.009], [4.272, 7.253, 3.043], [6.226, 8.74, 3.06], [6.241, 10.106, 1.025], [4.19, 5.874, 5.074], [4.16, 7.319, 7.096], [6.226, 8.74, 7.079], [6.141, 10.199, 5.058], [8.286, 11.756, 9.138], [0.004, 1.664, 11.158], [2.097, 3.018, 11.17], [2.089, 4.537, 9.22], [8.291, 11.751, 13.174], [8.215, 1.592, 15.212], [2.103, 3.002, 15.199], [2.083, 4.558, 13.09], [8.291, 5.878, 9.122], [8.213, 7.276, 11.166], [2.095, 8.736, 11.176], [2.078, 10.219, 9.032], [8.293, 5.876, 13.187], [0.001, 7.341, 15.197], [2.096, 8.752, 15.19], [2.182, 10.311, 13.278], [4.195, 11.757, 9.136], [4.162, 1.574, 11.251], [6.228, 3.007, 11.17], [6.227, 4.429, 9.115], [4.195, 11.765, 13.178], [4.276, 1.502, 15.117], [6.225, 3.005, 15.198], [6.24, 4.45, 13.196], [4.188, 5.873, 9.122], [4.272, 7.253, 11.156], [6.226, 8.74, 11.173], [6.241, 10.106, 9.138], [4.19, 5.874, 13.187], [4.16, 7.319, 15.209], [6.226, 8.74, 15.192], [6.141, 10.199, 13.171], [0.061, 0.104, 17.304], [0.026, 1.481, 19.44], [2.021, 3.039, 19.461], [2.057, 4.348, 17.284], [0.006, 0.174, 21.617], [0.023, 1.482, 23.796], [2.075, 2.97, 23.777], [2.055, 4.344, 21.639], [0.004, 5.835, 17.239], [0.024, 7.285, 19.442], [2.076, 8.925, 19.393], [2.055, 10.316, 17.281], [0.062, 5.906, 21.685], [0.026, 7.295, 23.798], [2.018, 8.855, 23.842], [2.057, 10.302, 21.638], [4.098, 0.03, 17.237], [4.139, 1.48, 19.441], [6.305, 2.966, 19.394], [6.266, 4.357, 17.281], [4.157, 0.101, 21.687], [4.137, 1.495, 23.799], [6.246, 2.894, 23.84], [6.264, 4.347, 21.638], [4.159, 5.76, 17.302], [4.137, 7.294, 19.438], [6.245, 8.852, 19.462], [6.264, 10.317, 17.282], [4.097, 5.832, 21.619], [4.139, 7.299, 23.797], [6.306, 8.78, 23.776], [6.266, 10.315, 21.642], [0.061, 0.104, 25.932], [0.026, 1.481, 28.068], [2.021, 3.039, 28.089], [2.057, 4.348, 25.912], [0.006, 0.174, 30.245], [0.023, 1.482, 32.423], [2.075, 2.97, 32.405], [2.055, 4.344, 30.267], [0.004, 5.835, 25.867], [0.024, 7.285, 28.069], [2.076, 8.925, 28.02], [2.055, 10.316, 25.909], [0.062, 5.906, 30.313], [0.026, 7.295, 32.426], [2.018, 8.855, 32.47], [2.057, 10.302, 30.266], [4.098, 0.03, 25.865], [4.139, 1.48, 28.069], [6.305, 2.966, 28.022], [6.266, 4.357, 25.908], [4.157, 0.101, 30.315], [4.137, 1.495, 32.427], [6.246, 2.894, 32.468], [6.264, 4.347, 30.266], [4.159, 5.76, 25.93], [4.137, 7.294, 28.066], [6.245, 8.852, 28.09], [6.264, 10.317, 25.91], [4.097, 5.832, 30.246], [4.139, 7.299, 32.425], [6.306, 8.78, 32.404], [6.266, 10.315, 30.27]]}, "superlattice_after_relaxing": {"cell_A": [[8.323, 0.0, 0.0], [0.0, 11.77, 0.0], [0.0, 0.0, 33.481]], "symbols": ["In", "As", "Al", "As", "In", "As", "In", "As", "Al", "As", "In", "As", "Al", "As", "Al", "As", "In", "As", "Al", "As", "Al", "As", "Al", "As", "Al", "As", "Al", "As", "Al", "As", "Al", "As", "In", "As", "Al", "As", "In", "As", "In", "As", "Al", "As", "In", "As", "Al", "As", "Al", "As", "In", "As", "Al", "As", "Al", "As", "Al", "As", "Al", "As", "Al", "As", "Al", "As", "Al", "As", "Cd", "S", "Cd", "S", "Cd", "S", "Cd", "S", "Cd", "Se", "Cd", "S", "Cd", "S", "Cd", "Se", "Cd", "Se", "Cd", "S", "Cd", "S", "Cd", "Se", "Cd", "Se", "Cd", "Se", "Cd", "Se", "Cd", "Se", "Cd", "S", "Cd", "S", "Cd", "S", "Cd", "S", "Cd", "Se", "Cd", "S", "Cd", "S", "Cd", "Se", "Cd", "Se", "Cd", "S", "Cd", "S", "Cd", "Se", "Cd", "Se", "Cd", "Se", "Cd", "Se", "Cd", "Se"], "positions_A": [[8.312, 11.897, 1.038], [0.002, 1.815, 3.04], [2.096, 3.157, 3.081], [2.08, 4.57, 1.082], [8.289, 11.878, 5.052], [8.214, 1.726, 7.097], [2.102, 3.141, 7.099], [2.084, 4.706, 4.992], [8.309, 5.912, 1.063], [8.221, 7.419, 3.033], [2.096, 8.888, 3.088], [2.072, 10.377, 0.955], [8.296, 6.029, 5.07], [0.003, 7.489, 7.083], [2.097, 8.898, 7.114], [2.184, 10.451, 5.2], [4.171, 11.875, 1.08], [4.162, 1.726, 3.159], [6.23, 3.151, 3.127], [6.243, 4.539, 1.107], [4.196, 11.899, 5.081], [4.279, 1.646, 7.013], [6.229, 3.149, 7.122], [6.241, 4.604, 5.133], [4.175, 5.877, 1.086], [4.267, 7.393, 3.025], [6.229, 8.89, 3.079], [6.251, 10.315, 1.1], [4.19, 6.028, 5.075], [4.159, 7.466, 7.101], [6.227, 8.881, 7.106], [6.138, 10.328, 5.088], [8.29, 11.906, 9.158], [0.003, 1.817, 11.182], [2.096, 3.17, 11.192], [2.089, 4.68, 9.234], [8.286, 11.919, 13.215], [8.216, 1.658, 15.335], [2.098, 3.021, 15.16], [2.084, 4.694, 13.137], [8.294, 6.021, 9.111], [8.214, 7.411, 11.146], [2.096, 8.875, 11.234], [2.079, 10.358, 9.079], [8.294, 6.02, 13.165], [0.011, 7.551, 15.081], [2.096, 8.909, 15.204], [2.182, 10.492, 13.319], [4.193, 11.902, 9.149], [4.162, 1.732, 11.253], [6.23, 3.161, 11.207], [6.23, 4.575, 9.146], [4.196, 11.934, 13.181], [4.286, 1.587, 15.165], [6.238, 3.069, 15.235], [6.245, 4.576, 13.259], [4.187, 6.014, 9.117], [4.274, 7.388, 11.146], [6.228, 8.88, 11.178], [6.243, 10.255, 9.152], [4.195, 6.016, 13.176], [4.149, 7.515, 15.116], [6.227, 8.853, 15.112], [6.14, 10.371, 13.153], [0.051, -0.03, 17.284], [0.028, 1.328, 19.446], [2.024, 2.905, 19.425], [2.073, 4.363, 17.326], [0.007, 0.035, 21.628], [0.02, 1.34, 23.798], [2.077, 2.824, 23.774], [2.053, 4.183, 21.627], [-0.003, 5.877, 17.083], [0.016, 7.111, 19.44], [2.072, 8.735, 19.353], [2.073, 10.109, 17.176], [0.051, 5.737, 21.687], [0.021, 7.135, 23.797], [2.021, 8.697, 23.782], [2.054, 10.153, 21.578], [4.115, -0.062, 17.151], [4.131, 1.313, 19.412], [6.295, 2.806, 19.277], [6.234, 4.301, 17.169], [4.153, -0.042, 21.677], [4.138, 1.342, 23.794], [6.242, 2.757, 23.79], [6.263, 4.165, 21.555], [4.154, 5.86, 17.118], [4.142, 7.133, 19.439], [6.247, 8.673, 19.446], [6.254, 10.103, 17.2], [4.104, 5.661, 21.612], [4.143, 7.138, 23.784], [6.304, 8.634, 23.745], [6.267, 10.172, 21.605], [0.054, -0.055, 25.922], [0.024, 1.322, 28.054], [2.025, 2.882, 28.079], [2.059, 4.205, 25.909], [0.001, 0.007, 30.23], [0.005, 1.436, 32.342], [2.077, 2.972, 32.5], [2.053, 4.203, 30.247], [-0.0, 5.694, 25.89], [0.025, 7.132, 28.106], [2.074, 8.775, 27.964], [2.056, 10.16, 25.854], [0.052, 5.741, 30.357], [-0.001, 7.094, 32.559], [2.013, 8.719, 32.462], [2.054, 10.124, 30.224], [4.103, -0.123, 25.866], [4.137, 1.305, 28.085], [6.296, 2.802, 27.984], [6.263, 4.205, 25.874], [4.158, -0.072, 30.348], [4.158, 1.437, 32.401], [6.247, 2.93, 32.547], [6.263, 4.199, 30.217], [4.162, 5.622, 25.939], [4.134, 7.147, 28.084], [6.246, 8.703, 28.093], [6.262, 10.149, 25.899], [4.102, 5.667, 30.259], [4.162, 7.133, 32.487], [6.31, 8.728, 32.541], [6.269, 10.129, 30.3]]}, "run_times": ["r²SCAN+rVV10 relaxation of a strained layer in VASP, 2 runs (32 atoms): 1,085 to 1,447 s each on 16 vCPUs (AMD EPYC).", "r²SCAN and HSE06 levels of a strained layer in VASP, 2 runs (32 atoms): 724 to 2,618 s each on 16 vCPUs (AMD EPYC).", "r²SCAN levels of a strained layer, without and with spin–orbit coupling, in VASP, 2 runs (32 atoms): 571 to 1,045 s each on 16 vCPUs (AMD EPYC).", "r²SCAN relaxation of the superlattice in VASP (128 atoms): 2,407 s on 60 vCPUs (AMD EPYC)."]}